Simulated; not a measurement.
{"formula": "Hf3Cu4Si4", "space_group": "Immm", "property": "orbital make-up of the electronic states", "method": {"name": "r²SCAN, with Löwdin's projections of the states", "program": "our DFT code", "known_error": "In our tests on 61 crystals, our DFT code and VASP agreed within 0.05 eV on a centre and 1 point on a share nine times in ten, but another choice of orbitals often changes a share by 10 to 60% of itself, and typically moves a centre by 0.1 eV, or by 0.3 for an early metal's d and 0.7 for a metal's p."}, "notes": ["Our DFT code projects the states on free atoms' orbitals, made orthogonal by Löwdin's method, and our own script averages over energy, so counts and shares are approximate.", "A shell's centre is the mean energy of the middle 80% of its filled states, over all its element's atoms, and its marks are the means around their 10% and 90% points. Its count includes its share of the bonds, so a formally empty shell has one too.", "Energies are from the Fermi level, and states are counted down to −12 eV, or −17 for Hf 5d and Si 3p. A shell may have gaps between its marks, so its centre is a mean and needn't be a level. Weight in a distant band can pull a mark far out, and the centre too.", "Densities of states are of both spins, and are converged to about 5%, except beside narrow peaks and in dips. Those at the Fermi level are averaged over about 0.1 eV, so beside a steep edge they take in its tail.", "The rest of the states lies in shells that aren't named, such as most elements' outer s, or in no orbital, as between the atoms. Most metals' empty p shells aren't projected on, so their neighbours' counts and shares take in part of that weight.", "These states are calculated without spin–orbit coupling, which would split Hf 5d.", "The remaining notes are on the crystal's structure and ground state.", "A crystal with this formula and space group has been made, but this one began from another, predicted structure, and needn't have the same arrangement of atoms."], "caution": "The crystal's structure or ground state is in some doubt; see the notes after the results.", "values": {"filled_shells": {"Hf 5d": {"electrons_per_atom": 3.3, "centre_eV": -2.71, "lower_mark_eV": -7.4, "upper_mark_eV": -0.5}, "Cu 3d": {"electrons_per_atom": 9.6, "centre_eV": -4.25, "lower_mark_eV": -5.4, "upper_mark_eV": -2.8}, "Si 3p": {"electrons_per_atom": 3.3, "centre_eV": -4.0, "lower_mark_eV": -7.1, "upper_mark_eV": -1.2}}, "states_at_the_fermi_level_per_eV_per_atom": 0.26, "mean_states_per_eV_per_atom_in_ranges_from_the_fermi_level": {"−1.5 to 0 eV": 0.42, "−0.3 to 0 eV": 0.3, "0 to 0.3 eV": 0.27, "0 to 1.5 eV": 0.22}, "shares_at_the_fermi_level_percent": {"Hf 5d": 62, "Si 3p": 16, "Cu 3d": 12, "the rest": 10}, "states_at_the_fermi_level_per_eV_per_atom_of_its_element": {"Hf 5d": 0.6, "Cu 3d": 0.084, "Si 3p": 0.12}}, "structure": {"cell": {"a": 3.641, "b": 3.814, "c": 23.478}, "sites": [["Hf", "2a", 0, 0, 0], ["Hf", "4j", 0.5, 0, 0.3554], ["Cu", "4i", 0, 0, 0.2518], ["Cu", "4j", 0.5, 0, 0.0952], ["Si", "4i", 0, 0, 0.4511], ["Si", "4j", 0.5, 0, 0.1892]], "relaxed_in": "r²SCAN", "starting_structure": "a calculated one from the Alexandria database"}, "ground_state": {"method": "r²SCAN", "program": "our DFT code", "energy_above_hull_meV_per_atom": 14, "magnetic_order": "none"}, "notes_on_the_results": {"notes": ["Within 1.5 eV of the Fermi level the density of states, per eV and atom and averaged over about 0.1 eV, is highest (0.56) at the lower end of that range. Within 1.5 eV of the Fermi level it is lowest (0.12) at +0.75 eV.", "The remaining notes are on the crystal's structure and ground state.", "Another structure of this formula, one from the Materials Project in space group Immm too but with its atoms arranged differently, lies 11 meV per atom below the crystal."]}, "run_times": {"this_property": ["Our DFT code, r²SCAN single point with density of states (11 atoms, 10×10×10 k-mesh, 18×18×18 k-mesh for the density of states): 1.8 min on 16 vCPUs (Intel Xeon)."]}}